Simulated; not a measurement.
{"formula": "Ni14CuAl", "space_group": "Amm2", "property": "relaxed structure and formation energy", "method": {"name": "r²SCAN", "program": "dft", "known_error": "On magnetic metals in our tests, it missed measured formation enthalpies by 0.08 eV per atom and volumes by 2% on average. Its competing phases and elements may have used any of our builds. Put on one zero, their energies agreed within 0.13 meV per atom in nine of ten, but about one magnetic run in fifty ended in another state."}, "notes": ["A learned potential took the relaxation's first steps, and DFT finished it. No distortion of lower symmetry was looked for, except any that an order of spins or orbitals brings, so the crystal may be unstable against one.", "The hull is built from a list of measured and predicted phases of these elements, in the same method. Most of those were relaxed by a learned potential and then loosely by DFT, which in a few left the potential's cell as it was.", "In our tests the cohesive energies of 22 transition metals missed by 0.4 eV per atom on average, and a compound carries its elements' errors in proportion.", "The states at the Fermi level are averaged over about 0.1 eV.", "A label such as Ni1 counts that element's sites, in the structure's order.", "The formation energy is relative to ferromagnetic fcc Ni, fcc Cu and fcc Al.", "Our list of phases has no other structure of this formula, so none was compared.", "r²SCAN can give a metal moments that are too large, or that the real one lacks, and can choose the wrong order."], "structure": {"cell": {"a": 8.102, "b": 4.944, "c": 8.55}, "sites": [["Ni", "2a", 0, 0, 0], ["Ni", "2a", 0, 0, 0.5001], ["Ni", "4c", 0.2493, 0, 0.1661], ["Ni", "4c", 0.2491, 0, 0.666], ["Ni", "4d", 0, 0.25, 0.2492], ["Ni", "4e", 0.5, 0.249, 0.5826], ["Ni", "8f", 0.2476, 0.2497, 0.4167], ["Cu", "2b", 0.5, 0, 0.8336], ["Al", "2b", 0.5, 0, 0.3333]], "relaxed_in": "r²SCAN", "before_relaxation": {"source": "a calculated one from the Alexandria database", "space_group": "Amm2", "cell": {"a": 8.176, "b": 5.005, "c": 8.641}, "sites": [["Ni", "2a", 0, 0, 0], ["Ni", "2a", 0, 0, 0.5], ["Ni", "4c", 0.2494, 0, 0.1664], ["Ni", "4c", 0.2485, 0, 0.6663], ["Ni", "4d", 0, 0.2496, 0.2499], ["Ni", "4e", 0.5, 0.2494, 0.584], ["Ni", "8f", 0.2478, 0.2496, 0.4175], ["Cu", "2b", 0.5, 0, 0.8343], ["Al", "2b", 0.5, 0, 0.3345]]}}, "values": {"formation_energy_eV_per_atom": -0.063, "energy_above_hull_meV_per_atom": 44, "cohesive_energy_eV_per_atom": 4.6, "band_gap_eV": 0.0, "states_at_fermi_level_per_eV_per_atom": 1.06, "unenhanced_sommerfeld_coefficient_mJ_per_K2_per_mol_of_atoms": 2.49, "density_g_per_cm3": 8.85, "volume_Å3_per_atom": 10.7, "magnetic_order": "ferromagnetic", "kind_of_order_is_decided_in_this_method": true, "net_moment_μB_per_formula_unit": 8.73, "dimensions_of_bonding": 3, "is_polar": true, "nearest_neighbours_Å": {"Ni–Al": 2.46, "Ni–Cu": 2.46, "Ni–Ni": 2.46}, "neighbours": {"Ni1, Ni2 and Ni5": "12 Ni at 2.46 to 2.48 Å [anticuboctahedron]", "Ni3": "11 Ni (9 at 2.47 and 2 at 2.49 Å) and 1 Al at 2.48 Å [cuboctahedron]", "Ni4": "11 Ni (2 at 2.46, 7 at 2.47 and 2 at 2.48 Å) and 1 Cu at 2.49 Å [cuboctahedron]", "Ni6": "2 Al at 2.46 and 2.48 Å, 8 Ni (1 at 2.46, 3 at 2.48 and 4 at 2.49 Å) and 2 Cu at 2.46 and 2.47 Å [anticuboctahedron]", "Ni7": "10 Ni (3 at 2.46, 6 at 2.47 and 1 at 2.49 Å), 1 Al at 2.49 Å and 1 Cu at 2.49 Å [cuboctahedron]", "Cu": "10 Ni (2 at 2.46, 2 at 2.47 and 6 at 2.49 Å) and 2 Al at 2.47 Å [anticuboctahedron]", "Al": "10 Ni (2 at 2.46, 4 at 2.48 and 4 at 2.49 Å) and 2 Cu at 2.47 Å [anticuboctahedron]"}, "lowest_mixture_of_other_formulas": [{"formula": "Ni", "share_of_atoms": 0.688}, {"formula": "Ni3Al", "space_group": "Pm-3m", "share_of_atoms": 0.25, "formation_energy_eV_per_atom": -0.424, "structure_is_from": "the Materials Project"}, {"formula": "Cu", "share_of_atoms": 0.062}], "energy_above_that_mixture_meV_per_atom": 44}, "notes_on_the_results": {"notes": ["The relaxed crystal is itself among the listed phases, one from Alexandria."]}, "run_times": {"relaxation_and_ground_state": ["The learned potential PET-OMat, first guess at the structure, which DFT may not use (16 atoms): 9 s on 4 vCPUs (AMD EPYC).", "r²SCAN single point, 10 runs (16 atoms): from 37 s (180 k-points, light settings) to 2.5 min (180 k-points, spin-polarised, light settings) on 4 vCPUs (Intel Xeon), summing to 16 min.", "r²SCAN single point, 6 runs: from 34 s (16 atoms, 192 k-points, spin-polarised, light settings) to 8.3 min (32 atoms, 648 k-points, spin-polarised) on 16 vCPUs, summing to 17 min.", "r²SCAN relaxation, 3 runs: from 38 s (16 atoms, 256 k-points, 5 steps) to 12 min (32 atoms, 648 k-points, spin-polarised, 4 steps) on 16 vCPUs, summing to 13 min.", "r²SCAN single point, with its SCF unconverged, 4 runs (16 atoms, 180 k-points, spin-polarised, light settings): 16 to 18 min each on 4 vCPUs (Intel Xeon), summing to 67 min.", "r²SCAN single point, 4 runs (16 atoms, 180 k-points, spin-polarised, light settings): 2.4 to 4.5 min each on 16 vCPUs, summing to 14 min.", "r²SCAN single point with band energies (16 atoms, 1,296 k-points, bands at 219 k-points, spin-polarised): 3.9 min on 16 vCPUs (Intel Xeon).", "Together these used 18 vCPU-hours."]}}